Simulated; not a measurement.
{"formula": "Hf2ZrPd9", "space_group": "P4/mmm", "property": "Bader charges", "method": {"name": "r²SCAN, with Bader's analysis of the density", "program": "our DFT code", "known_error": "In our tests on over 100 crystals, our DFT code's and VASP's mean charges of an element differed by 0.01 e in the median, and by about 0.3 e at most, in perchlorates, where our DFT code's match a calculation with all the electrons."}, "notes": ["A Bader charge is not an oxidation state: in a salt it's usually smaller, and in an alloy it also counts how the atoms share the space.", "Our own script averages the atoms' charges, and gives any maximum of the density on a bond between two like atoms of a non-metal or metalloid to those atoms.", "Electrons between the atoms, as in an electride, count as an atom's unless the density has a maximum there.", "The values leave out spin–orbit coupling."], "values": {"mean_charges_e": {"Hf": 1.85, "Zr": 1.81, "Pd": -0.61}, "mean_basin_volumes_Å3": {"Hf": 12.4, "Zr": 12.4, "Pd": 17.0}}, "structure": {"cell": {"a": 3.986, "c": 11.963}, "sites": [["Hf", "2g", 0, 0, 0.3335], ["Zr", "1a", 0, 0, 0], ["Pd", "1c", 0.5, 0.5, 0], ["Pd", "2e", 0, 0.5, 0.5], ["Pd", "2h", 0.5, 0.5, 0.3339], ["Pd", "4i", 0, 0.5, 0.1678]], "relaxed_in": "r²SCAN", "starting_structure": "a calculated one from the Alexandria database"}, "ground_state": {"method": "r²SCAN", "program": "our DFT code", "energy_above_hull_meV_per_atom": 20, "magnetic_order": "none"}, "run_times": {"this_property": ["Our DFT code, r²SCAN single point with Bader charges (12 atoms, 486 k-points): 42 s on 4 vCPUs (AMD EPYC)."]}}